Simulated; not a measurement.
{"formula": "Pt3Au5", "space_group": "P2/m", "property": "Mössbauer parameters", "of": {"nucleus": "197Au"}, "method": {"name": "r²SCAN", "program": "dft", "known_error": "Those of linear gold(I) were 11 to 38% too small, and those of square-planar gold(III) up to 1.9 mm/s off, most of all where the measured one is near zero."}, "notes": ["Spin–orbit coupling is left out, which can move the gradients at and beside Pt and Au. In our tests it moved some heavy elements' by next to nothing, and Bi's in Bi₂Se₃ by over half."], "values": {"sites": {"Au1": {"isomer_shift_mm_per_s": null, "quadrupole_splitting_mm_per_s": -1.03, "Vzz_1e21_V_per_m2": -9.54, "asymmetry": 0.31, "Vzz_axis": "at 15° to its shortest bond (to Pt)"}, "Au2": {"isomer_shift_mm_per_s": null, "quadrupole_splitting_mm_per_s": 0.51, "Vzz_1e21_V_per_m2": 4.41, "asymmetry": 0.78, "Vzz_axis": "at 82° to its shortest bond (to Pt)"}}}, "structure": {"cell": {"a": 2.815, "b": 9.779, "c": 4.874, "beta": 90}, "sites": [["Pt", "1a", 0, 0, 0], ["Pt", "1b", 0, 0.5, 0], ["Pt", "1g", 0.5, 0, 0.5], ["Au", "1h", 0.5, 0.5, 0.5], ["Au", "4o", 0.249, 0.2483, 0.7511]], "relaxed_in": "r²SCAN", "starting_structure": "a calculated one from the Alexandria database"}, "ground_state": {"method": "r²SCAN", "program": "dft", "energy_above_hull_meV_per_atom": 38, "magnetic_order": "none"}, "notes_on_the_results": {"notes": ["The parameters are for atoms at rest. Velocities are for the γ ray of 77.3 keV. The splitting has the sign of eQVzz, for the ground level's tabulated quadrupole moment Q of +547 mb (Stone, IAEA, INDC(NDS)-0833, 2021). A site's number counts its element's sites in the structure's order.", "At Au1 the isomer shift comes out as −0.12 mm/s.", "At Au2 the isomer shift comes out as −0.53 mm/s.", "By Löwdin's projections in the DFT code, Au1's d orbitals hold 9.71 electrons, and dxy + dx²−y² − (dxz + dyz)/2 − dz² is +0.04, with z along the axis of Vzz; Au2's d orbitals hold 9.74 electrons, and dxy + dx²−y² − (dxz + dyz)/2 − dz² is −0.03, with z along the axis of Vzz. These counts move charge from anions to cations, so they compare only between sites with like neighbours, and to about 0.03 electron. A positive imbalance makes Vzz more positive, but uneven p orbitals, which aren't counted, often outweigh it.", "The isomer shift is against a source in Pt, from the density at the nucleus by a straight line that is fitted to the measured shifts of 12 sites. It misses those by nearly a fifth of their range, so the shift isn't given as a value."]}, "run_times": {"this_property": ["r²SCAN single point with electric field gradients (8 atoms, 2,940 k-points): 3.1 min on 16 vCPUs (Intel Xeon).", "r²SCAN single point with electric field gradients on a coarser k-mesh as a check (8 atoms, 1,400 k-points): 2.2 min on 4 vCPUs (Intel Xeon).", "r²SCAN single point (8 atoms, 640 k-points): 34 s on 16 vCPUs (Intel Xeon).", "Together these used 68 vCPU-minutes."]}}